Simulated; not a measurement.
{"formula": "MgCoSi2O6", "space_group": "C2/c", "property": "magnetic ground state among collinear orders", "method": {"name": "r²SCAN+U (U = 2.3 eV on Co)", "program": "dft", "known_error": "On oxides and halides with a U in our tests, it told rightly whether a magnet has a net moment or is an antiferromagnet in 158 of 184, missed measured ordered moments by 0.3 μB on average, and gave an order to 10 of 11 that really have none. Its competing phases and elements may have used any of our builds. Put on one zero, their energies agreed within 0.13 meV per atom in nine of ten, but about one magnetic run in fifty ended in another state."}, "notes": ["The moments are spins alone, and a site's is that within a sphere whose radius is about 0.4 of its atom's shortest bond.", "A label such as O1 counts that element's sites, in the structure's order.", "In our tests on oxides, the gap in r²SCAN with a U missed measured ones by 0.5 eV on average, and was about as often too wide as too narrow."], "caution": "Some of these results are doubtful; see the notes after them.", "values": {"magnetic_order": "antiferromagnetic", "kind_of_order_is_decided_in_this_method": true, "net_moment_μB_per_formula_unit": 0.0, "site_moments_μB": {"Co": [2.62, -2.62], "O1": [0.05, -0.05]}, "list_of_orders": [{"order": "the ground state's order (spins opposed in none of the Co–Co pairs at 3.16 Å and all at 5.44 Å)", "energy_meV_per_magnetic_atom": -1.3}, {"order": "spins opposed in none of the Co–Co pairs at 3.16 Å and half at 5.44 Å", "energy_meV_per_magnetic_atom": -0.6}, {"order": "parallel spins", "energy_meV_per_magnetic_atom": 0}, {"order": "spins opposed in half of the Co–Co pairs at 3.16 Å and half at 5.44 Å", "energy_meV_per_magnetic_atom": 1.0}, {"order": "spins opposed in all of the Co–Co pairs at 3.16 Å and none at 5.44 Å", "energy_meV_per_magnetic_atom": 3.4}]}, "structure": {"cell": {"a": 10.072, "b": 8.788, "c": 5.342, "beta": 112.36}, "sites": [["Mg", "4e", 0, 0.2407, 0.25], ["Co", "4e", 0, 0.5964, 0.25], ["Si", "8f", 0.2068, 0.0896, 0.7038], ["O", "8f", 0.1197, 0.405, 0.1674], ["O", "8f", 0.1215, 0.2466, 0.6524], ["O", "8f", 0.1514, 0.026, 0.3869]], "relaxed_in": "r²SCAN+U (U = 2.3 eV on Co)", "starting_structure": "a calculated one from the Alexandria database"}, "ground_state": {"method": "r²SCAN+U", "program": "dft", "energy_above_hull_meV_per_atom": 25}, "notes_on_the_results": {"notes": ["By their coarse meshes of k-points, the list's energies can be several meV off.", "The crystal lies 25 meV per atom above another structure of this formula, one from the Materials Project in space group Pbca.", "Spins are parallel out to 5.34 Å, and opposed in all of the Co–Co pairs at 5.44 Å and in all at 6.68 Å. The spins form alternating (100) layers, 4.7 Å apart.", "This is the lowest state found from 11 collinear starts. The list's distances and energies, per Co, are from rougher runs with fewer k-points, on the structure relaxed from parallel spins. With the full k-points, and relaxed only where that promised a gain, this state lies 1.3 meV per Co below parallel spins. Relaxing this order promised next to no gain, so its structure is the one to which the parallel start relaxed. The list leaves out further states, from +1.3 up.", "The electrons with a U may settle in several states, and this is the lowest that a search found in this cell."]}}